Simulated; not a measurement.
{"formula": "YAsO4", "space_group": "I4_1/amd", "property": "point defect", "of": {"defect": "Si on As's site"}, "method": {"name": "r²SCAN supercell at one k-point, searched from several starting structures in PBEsol, corrected for its size, and set against HSE06's band edges", "program": "VASP 6.6.1, with our DFT code for the band edges and the permittivity, and pydefect 0.10.1 for the correction", "known_error": "Twenty-four acceptors' levels were 0.26 eV from measured ones on average, and mostly too deep, and localised holes were up to 0.8 eV too deep; formation energies were 0.5 eV off for Schottky and Frenkel pairs, nearly all in halides, and a like calculation of neutral oxygen vacancies was 0.8 eV off."}, "notes": ["Charges from +1 to −1 were calculated, in a supercell of 48 atoms whose images lie 9.5 Å apart. There, at one mean-value k-point, away from Γ, VASP relaxed eight defect structures with PBEsol, and then, with r²SCAN, the best at each charge that the defect held. A relaxation stops, often at its first step in the second functional, once it is predicted to gain under 4 meV more in the first or 8 meV in the second, and that gain is counted. One that runs out of steps may have up to 50 meV left. The size correction (after Kumagai and Oba) uses a static permittivity of 8.9 to 10.2 by axis.", "The remaining notes are on the crystal's structure and ground state.", "The gap in r²SCAN is typically 20 to 30% too narrow, by our tests."], "caution": "Some of these results are doubtful; see the notes after them.", "structure": {"origin_choice": 2, "cell": {"a": 7.067, "c": 6.297}, "sites": [["Y", "4a", 0, 0.75, 0.125], ["As", "4b", 0, 0.25, 0.375], ["O", "16h", 0, 0.0686, 0.2008]], "relaxed_in": "r²SCAN", "starting_structure": "a calculated one from the Materials Project"}, "values": {"host_band_gap_eV": 6.11, "stable_charges": [0, -1], "further_charges_may_be_stable": true, "transition_levels": [{"charges": "0/-1", "above_valence_band_eV": 1.82, "below_conduction_band_eV": 4.29, "kind": "hole localised at the defect"}], "formation_energy_with_fermi_level_at_valence_band_top_eV": {"0": 1.29, "-1": 3.12}, "formation_energy_with_fermi_level_in_mid_gap_eV": 0.06, "growth_for_these_energies": {"favours_the_defect": "most", "chemical_potentials_from_elements_at_0_K_eV": {"Si": -7.11, "As": -3.01}, "in_equilibrium_with": ["O₂ gas at 1000 K and 1 bar", "solid Y₂Si₂O₇ from the Materials Project"]}, "unpaired_electrons": {"0": 1, "-1": 0}, "capture_of_a_carrier": {"charge_before": 0, "captures": "electron", "zero_phonon_line_eV": 4.29, "relaxation_energy_eV": 1.24, "mean_phonon_energy_meV": 65, "huang_rhys_factor": 19.2, "classical_barrier_to_nonradiative_capture_eV": 1.87, "emission_peak_if_radiative_eV": 3.05, "emission_width_at_300_K_eV": 0.73}}, "ground_state": {"method": "r²SCAN", "program": "our DFT code", "energy_above_hull_meV_per_atom": 0, "magnetic_order": "none"}, "notes_on_the_results": {"notes": ["Aligned by the mean electrostatic potential, HSE06's valence-band top lies 0.83 eV below r²SCAN's, and its conduction-band bottom 0.43 eV above r²SCAN's, whose gap is 4.85 eV with the supercell's settings. Unless it is said below, a deep level stays put while those edges move, so its depth changes by that edge's shift.", "At the level (0/−1) the hole is localised on a single O (one with 1 Si and 2 Y neighbours). Its energy is taken from the orbital that it empties, in the distorted cell with that orbital filled, since r²SCAN would spread it out, and moves with the valence-band top from r²SCAN to HSE06. It isn't known whether the defect can turn positive, since no starting structure put a second hole into the first one's distortion.", "At a charge of −1, it has 4 O at 1.64 Å, where As had 4 O at 1.69 Å. At a charge of 0 the defect has the localised hole. 75% of its orbital is on one O, with 14% in all on two more O nearby. The first O's bond to Si, of 1.64 Å, lengthens by 0.06 Å, and its 2 bonds to Y, of 2.26 to 2.37 Å, lengthen by 0.19 Å.", "At a charge of 0 the defect can capture an electron from the conduction-band bottom, which frees 4.29 eV. The atoms then move, by 2.2 amu^½ Å in mass-weighted distance, and give 1.24 eV to phonons, so the emission peaks at 3.05 eV. Of that relaxation, 0.53 eV is the correction for the cell's size, mostly for the ions' polarisation beyond it. The motion and its forces are only those within the cell. By the forces that set off that motion, the phonons' mean energy is 65 meV, and so the Huang–Rhys factor is 19. That makes the band 0.67 eV wide at half its height in the cold, and 0.73 eV at 300 K. The two states' parabolas cross 1.9 eV up, which is the classical barrier to capture without light. Any error in HSE06's gap passes into these energies. Stiff modes rule the phonons' mean energy, so the Huang–Rhys factor is a lower bound. The electron is taken from its band's edge, though by this method it first traps itself in this crystal, by 0.84 eV, which would lower the zero-phonon line by as much. In our tests in GaN, this method's emission peaks were 0.15 to 0.9 eV too low.", "These further numbers aren't settled. A state at a charge of +1 isn't counted, since this method can't put a further, loosely held hole on the same footing as the trapped first one. If it is counted, then by r²SCAN's own states, at +1, 0 and −1, without the trapped one, (+1/0) lies 0.36 eV above the valence-band top.", "By this method a hole also traps itself in the perfect crystal, by 0.55 eV, so no more than the rest of its depth binds it to the defect.", "O₂ is taken as no richer than at 1000 K and 1 bar, and all else is at 0 K. With the Fermi level less than 3.00 eV below the conduction-band bottom its energy is below zero, so it would form until it had pushed the Fermi level back.", "Only the nearest neighbours are listed, so longer bonds may be left out. HSE06 often makes so wide a gap too narrow, by a few tenths of an eV or, in the widest, by over 2 eV, so levels may lie further from one edge or both than is given, and one just inside the true gap may be missed. The edges' error also passes into the formation energies of charged states, and of those with a shallow or localised carrier."]}, "run_times": {"this_property": ["Our DFT code, r²SCAN single point (12 atoms, 4×4×4 k-mesh): 3 s on 4 vCPUs (Intel Xeon 6975P-C).", "Our DFT code, HSE06 single point with band energies (12 atoms, 32 k-points, bands at 2 k-points): 23 s on 16 vCPUs (AMD EPYC).", "Our DFT code, r²SCAN single point with band energies (12 atoms, 5×5×5 k-mesh, bands at 4 k-points): 7 s on 4 vCPUs (AMD EPYC).", "Our DFT code, r²SCAN DFPT Γ-point phonons, permittivity and Born charges with their ground state (12 atoms, 4×4×4 k-mesh, further k-points of its own for the field's response): 17 s on 16 vCPUs (AMD EPYC).", "pydefect, finite-size charge corrections, 15 runs: 2 to 3 s each on 4 vCPUs, summing to 35 s.", "Its runs, timed or not, include those on the perfect crystal, and any on an element, but not those behind its hull of competing phases."]}}